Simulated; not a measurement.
{"formula": "YMnSi2", "space_group": "P2_1/m", "property": "plasma frequency and Fermi velocity", "method": {"name": "r²SCAN", "program": "The DFT code and BoltzTraP2 26.3.1", "known_error": "In our tests on 28 metals, its plasma frequencies missed the measured ones by 13% in the median and were mostly too high, most of all in the magnets Fe and FeSn, at 1.7 and 2.6 times the measured."}, "notes": ["BoltzTraP2 interpolated the bands from 218 irreducible k-points. The sums over the Fermi surface are at 300 K, without spin–orbit coupling. The plasma frequency is Drude's, unscreened. All electrons are taken to have one mean free path λ, which isn't calculated. Correlations that make electrons heavier are left out.", "These are the figures of the magnetic order that is given, and can change much with that order.", "The remaining notes are on the crystal's structure and ground state.", "r²SCAN can give a metal moments that are too large, or that the real one lacks, and can choose the wrong order."], "structure": {"cell": {"a": 4.491, "b": 3.792, "c": 8.274, "beta": 98.83}, "sites": [["Y", "2e", 0.0598, 0.25, 0.1947], ["Mn", "2e", 0.3913, 0.25, 0.6136], ["Si", "2e", 0.4653, 0.25, 0.9099], ["Si", "2e", 0.8575, 0.25, 0.5303]], "relaxed_in": "r²SCAN", "starting_structure": "a calculated one from the Alexandria database"}, "values": {"plasma_frequency_eV": 2.62, "rms_fermi_velocity_1e5_m_per_s": 3.39, "resistivity_times_mean_free_path_1e-16_ohm_m2": 25.4, "lowest_plasma_frequency_eV": 2.18, "highest_plasma_frequency_eV": 3.02, "resistivity_times_mean_free_path_along_best_axis_1e-16_ohm_m2": 20.2, "resistivity_times_mean_free_path_along_worst_axis_1e-16_ohm_m2": 35.2}, "ground_state": {"method": "r²SCAN", "program": "dft", "energy_above_hull_meV_per_atom": 7, "magnetic_order": "antiferromagnetic"}, "notes_on_the_results": {"notes": ["The plasma frequency is 3.02 eV normal to the bc plane, 2.59 along b and 2.18 along c, with a root mean square of 2.62. On their own k-mesh, these sums have 0.40 states per eV and atom at the Fermi level.", "The resistivity times λ is 20.2 × 10⁻¹⁶ Ω m² normal to the bc plane, 24.8 along b and 35.2 along c, with a harmonic mean of 25.4.", "The remaining notes are on the crystal's structure and ground state.", "The crystal lies 7 meV per atom above another structure of this formula, one built by analogy with a form of SmMnSi₂, in space group Cmcm."]}, "run_times": {"this_property": ["r²SCAN single point with band energies, 3 runs (16 atoms, 336 k-points, spin-polarised): from 36 s (bands at 218 k-points) to 46 s (bands at 320 k-points) on 16 vCPUs (Intel Xeon), summing to 2.1 min.", "BoltzTraP2, band interpolation and Boltzmann transport, 2 runs (16 atoms): 6 s (12 bands, 88 irreducible k-points) and 6 s (14 bands, 218 irreducible k-points) on 4 vCPUs (AMD EPYC).", "Together these used 34 vCPU-minutes."]}}